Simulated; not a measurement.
{"formula": "Ag2MnSnCl6", "space_group": "R-3", "property": "magnetic ground state among collinear orders", "method": {"name": "r²SCAN+U+rVV10 (U = 1.7 eV on Mn)", "program": "dft", "known_error": "On oxides and halides with a U in our tests, it told rightly whether a magnet has a net moment or is an antiferromagnet in 158 of 184, missed measured ordered moments by 0.3 μB on average, and gave an order to 10 of 11 that really have none. Its competing phases and elements may have used any of our builds. Put on one zero, their energies agreed within 0.13 meV per atom in nine of ten, but about one magnetic run in fifty ended in another state."}, "notes": ["The moments are spins alone, and a site's is that within a sphere whose radius is about 0.4 of its atom's shortest bond.", "The values with spin–orbit coupling rest on a further run, with no atom moved and the spins started along c. All the others leave it out.", "In our tests on five chlorides and bromides, the gap in r²SCAN with a U was up to 1.5 eV too narrow.", "The nearest spins form triangles, whose three spins can't all be opposed. So a non-collinear order, which this search leaves out, may be lower."], "caution": "Some of these results are doubtful; see the notes after them.", "values": {"magnetic_order": "antiferromagnetic", "kind_of_order_is_decided_in_this_method": true, "net_moment_μB_per_formula_unit": 0.0, "site_moments_μB": {"Mn": [4.49, -4.49]}, "with_spin_orbit": {"sizes_of_spin_moments_μB": {"Mn": 4.49}}, "without_it_on_the_same_k_points": {"sizes_of_spin_moments_μB": {"Mn": 4.49}}, "list_of_orders": [{"order": "the ground state's order (spins opposed in 2/3 of the Mn–Mn pairs at 6.73 Å and 1/3 at 7.44 Å)", "energy_meV_per_magnetic_atom": -4.3}, {"order": "spins opposed in none of the Mn–Mn pairs at 6.73 Å and all at 7.44 Å", "energy_meV_per_magnetic_atom": -3.9}, {"order": "spins opposed in 2/3 of the Mn–Mn pairs at 6.73 Å and 2/3 at 7.44 Å", "energy_meV_per_magnetic_atom": -0.6}, {"order": "parallel spins", "energy_meV_per_magnetic_atom": 0}]}, "structure": {"cell": {"a": 6.728, "c": 19.02}, "sites": [["Ag", "6c", 0, 0, 0.3138], ["Mn", "3a", 0, 0, 0], ["Sn", "3b", 0, 0, 0.5], ["Cl", "18f", 0.0152, 0.3164, 0.0768]], "relaxed_in": "r²SCAN+U+rVV10 (U = 1.7 eV on Mn)", "starting_structure": "a calculated one from the Alexandria database"}, "ground_state": {"method": "r²SCAN+U+rVV10", "program": "dft", "energy_above_hull_meV_per_atom": 45}, "notes_on_the_results": {"notes": ["By their coarse meshes of k-points, the list's energies can be several meV off.", "The crystal's relaxation moved far from the starting structure.", "The crystal's relaxation began in space group R3 with 10 atoms in the primitive cell, and ended within 0.03 Å of the higher symmetry of space group R-3.", "Spins are opposed in 2/3 of the Mn–Mn pairs at 6.73 Å and in 1/3 at 7.44 Å. The spins form alternating (101) layers, 5.6 Å apart. With its spins parallel, the net moment is 5.00 μB per formula unit, which counts the spin outside the spheres too.", "This is the lowest state found from four collinear starts. The list's distances and energies, per Mn, are from rougher runs with fewer k-points, on the structure relaxed from parallel spins. With the two compared states relaxed and with the full k-points, this state lies 2.0 meV per Mn below parallel spins."]}}